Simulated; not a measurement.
{"formula": "NbAsO4", "space_group": "P-1", "property": "band gap under pressure", "method": {"name": "r²SCAN+rVV10, from cells of slightly less and more volume with the shape and atoms relaxed, at 0 K", "program": "dft", "known_error": "In our tests of r²SCAN on nine mostly stiff crystals without moments, the gap's dE/d ln V was on average 1.0 eV from the measured one and its dE/dP 7 meV per GPa, though a soft crystal's error per GPa can be many times that."}, "notes": ["Its molecules, chains or layers are only weakly bound to one another, so the modulus, and any slope per GPa, is rough.", "The remaining notes are on the crystal's structure and ground state.", "The gap in r²SCAN+rVV10 is typically 20 to 30% too narrow, by our tests."], "caution": "The crystal's structure or ground state is in some doubt; see the notes after the results.", "values": {"gap_slope_with_pressure_meV_per_GPa": -81.9, "gap_slope_with_log_volume_eV": 1.9, "least_direct_gap_slope_with_log_volume_eV": 2.18, "hydrostatic_bulk_modulus_GPa": 23.2}, "structure": {"cell": {"a": 5.117, "b": 5.119, "c": 6.746, "alpha": 103.34, "beta": 101.06, "gamma": 102.23}, "sites": [["Nb", "2i", 0.1592, 0.2948, 0.435], ["As", "2i", 0.4726, 0.7996, 0.1759], ["O", "2i", 0.0974, 0.5318, 0.6898], ["O", "2i", 0.2003, 0.0206, 0.6316], ["O", "2i", 0.2737, 0.0304, 0.2296], ["O", "2i", 0.43, 0.6036, 0.3658]], "relaxed_in": "r²SCAN+rVV10", "starting_structure": "a calculated one from the Alexandria database"}, "ground_state": {"method": "r²SCAN+rVV10", "program": "dft", "energy_above_hull_meV_per_atom": 40, "band_gap_eV": 2.96, "magnetic_order": "none"}, "notes_on_the_results": {"notes": ["With 2% less and more volume (steps of 0.02 in ln V), and the shape and atoms relaxed, the pressure changes by +0.52 and −0.40 GPa, which is a bulk modulus of 23.2 GPa. Each 1% of volume changes a by 0.03%, b by 0.02% and c by 0.84%, and the angles too.", "The r²SCAN+rVV10 gap changes by −41 meV when squeezed and by +35 meV when stretched, so dE/d ln V is 1.90 eV and dE/dP is −81.9 meV per GPa.", "The least direct gap changes by −46 meV when squeezed and by +41 meV when stretched, so its dE/d ln V is 2.18 eV and its dE/dP is −93.9 meV per GPa.", "The remaining notes are on the crystal's structure and ground state.", "Another structure of this formula, one built by analogy with a form of BiNbO₄, in space group P-1 too but with its atoms arranged differently, lies 18 meV per atom below the crystal."]}, "run_times": {"this_property": ["r²SCAN+rVV10 relaxation in a fixed cell, 9 runs (12 atoms, 280 k-points): from 7 s (1 step) to 52 s (6 steps) on 16 vCPUs, summing to 4.7 min.", "r²SCAN+rVV10 single point with band energies, 3 runs (12 atoms, 72 k-points): from 4 s to 9 s (both of those: bands at 114 k-points) on 16 vCPUs, summing to 21 s.", "Together these used 80 vCPU-minutes."]}}